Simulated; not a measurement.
{"property": "core-level binding energies and their shifts (XPS)", "surface": "bare GaAs(110)", "species": "MgCp2 (bis(cyclopentadienyl)magnesium), adsorbed whole. Its Mg is bonded to 1 As of the surface; 1 of its C is bonded to 1 Ga of the surface. Within the adsorbate 3 Mg–C bonds opened.", "structure_from": "r²SCAN+rVV10 in our DFT code relaxed it, after a search with a learned potential. It's the lowest structure found in which the adsorbate stays whole, and its reactions, which may lead lower, weren't searched for. In that functional it lies at -0.99 eV from the clean slab and the free adsorbate.", "series": ["Core levels after adsorption of the compounds MCp2 on bare GaAs(110), changing the central atom M", "Core levels after adsorption of MgCp2 on the bare (110) faces of zinc-blende semiconductors, changing the compound"], "slab": "The slab was cut from the bulk crystal, with 5 atomic layers and a bare, relaxed back. The lowest 2 are held. Here its cell has 30 Ga, 30 As, Mg, 10 C and 10 H in all, on 1.35 nm², which makes 0.74 of the added species per nm².", "definition": "A binding energy is the energy that takes one electron out of that atom's core shell, with the other electrons relaxed and the nuclei held, as in the main line of an X-ray photoelectron spectrum (XPS). It counts from the clean face's vacuum level, with the substrate's own lines held where they are on the clean face, as spectra are aligned in practice. A measured spectrum counts from the sample's Fermi level, and so lies several eV lower, so it's the distances between the lines here, the substrate's included, that compare with one. A shift is this line less the other, so that a positive one is a higher binding energy. Its initial-state part is the change in the depth of the shell's Kohn–Sham level without a hole, and its final-state part is the rest, which is negative where the hole is better screened. Satellites, multiplets and vibrations are left out.", "method": "Plane-wave PAW DFT in VASP 6.6.1, in r²SCAN, HSE06 and PBEsol, all on that one structure, with a cutoff of 450 eV, real-space projectors, Gaussian smearing of 0.05 eV, a shifted 2×2 mesh, and the Coulomb kernel cut off across the vacuum. The PAW files are Ga_d, As_GW, Mg_GW, C and H. Each energy is the difference of two self-consistent total energies, with and without the hole (ΔSCF). The hole is spherical and has no spin, and the rest of the core is frozen. The runs have no spin. The electron leaves the slab. Our own classical correction turns the thin slab, with a hole in every cell, into a thick solid with one hole. It treats the hole as a charge in a layered dielectric (after Komsa and Pasquarello, Phys. Rev. Lett. 110, 095505, 2013), whose permittivity is the slab's own answer to a field in r²SCAN. With a hole the bands' fillings are held, with few or no empty bands, so VASP's warnings of too few bands and of their order are expected. The energy is minimised until a step gains under 3 meV, or for at most 16 steps (twice, if those still gain over 30), in PBEsol from the ground state's orbitals, and then in each other functional from the last one's. That aims at the state which grows out of the ground state, though where the hole pulls an empty level down, electrons can drift into it. HSE06 took one point of that mesh, plus r²SCAN's change from there to the whole mesh. Charges are Bader's, from critic2, and count the hole's own. They're only a rough guide to a shift, since a hole makes its atom's basin swell, and the border between two atoms of one element moves easily. So a species' gain of Bader electrons overstates what the hole draws from the slab, most of all where its atom is bonded to the surface. A bond here is a distance within about 0.4 Å of the sum of two covalent radii.", "scale": "The calculation gives only differences, so each functional is made to match one measured line of each element, which no shift depends on: Mg 2p3/2 at 49.5 eV from the Fermi level in magnesium (as given by the X-Ray Data Booklet), with HSE06 made to match r²SCAN on MgCp2 gas instead; C 1s at 290.84 eV in CH4 gas (as given by Wang and Chong, 2025); Ga 2p3/2 at 1116.4 eV from the Fermi level in gallium (as given by the X-Ray Data Booklet), with HSE06 made to match r²SCAN on GaMe3 gas instead; As 3d5/2 at 41.7 eV from the Fermi level in arsenic (as given by the X-Ray Data Booklet), with HSE06 made to match r²SCAN on AsH3 gas instead. ", "known_errors": "Our lab check was on bare and ended faces of Si, Ge, diamond and SiC, small organic molecules on Si and Ge, and bare III–V faces. r²SCAN missed 31 measured shifts between two lines of one element in one sample by 0.12 eV on average, or 25% of their mean size (HSE06 by 0.12 eV and PBEsol by 0.14 eV), and by 0.6 at most, and had the right sign in 24 of the 25 of 0.2 eV or more. It missed 6 distances between lines of unlike elements by 0.17 eV on average, or 0.06% (HSE06 by 0.16 eV and PBEsol by 0.24 eV), and by 0.3 at most. In a change of those from one species or surface to another it missed by 0.23 eV, or 25% of the changes' mean size. That met our own marks. It had no case like this one, with such a species on this sort of substrate, so these values' errors may be larger. The scale of Mg, Ga and As is set in a metallic crystal, and carries over to other materials less well. On such scales r²SCAN's binding energies of gases were off from measurements by -0.1 to +0.1 eV for Sn, -1.2 to -0.3 eV for Ti, -1.1 to -0.3 eV for Cr, +0.3 to +0.4 eV for Fe and +0.2 to +0.9 eV for Co (at most 0.3%), and no other element was tested. A distance between such a line and another element's has that error too, and shifts between like compounds should be surer. On the molecules by which we chose the PAW files, r²SCAN's shifts differed on average from those of all-electron PySCF, whose whole core relaxes, by 0.29 eV for Mg (12%; 4 molecules; 0.07 eV in the final-state part alone), 0.05 eV for C (1%; 10 molecules; 0.03 eV in the final-state part alone), 0.04 eV for Ga (2%; 4 molecules; 0.29 eV in the final-state part alone) and 0.07 eV for As (3%; 3 molecules; 0.03 eV in the final-state part alone). In tests on a few insulators and semiconductors, a line moved by 0.03 eV on average and 0.16 at most with the holes twice as far apart, at the same coverage (21 holes, in PBEsol); by 0.03 eV on average and 0.10 at most with a thicker slab (9 holes, in PBEsol); by 0.01 eV on average and 0.08 at most with a finer k-mesh (15 holes, in PBEsol); by 0.03 eV on average and 0.13 at most with a cutoff of 600 eV and exact projectors (9 holes, in r²SCAN). Between our thin slabs of one compound, the distance of the substrate's own lines from each other varies by up to about 0.4 eV (0.7 in SrTiO₃). No shift of a surface species from a free molecule was checked against measurements, and such a one also has the error of the face's vacuum level. The lines are for this coverage, and include the field of the species in the other cells. In three PBEsol tests outside metals, a quarter of the coverage moved a line by 0.14 to 0.37 eV, or 14 to 27% of the species' change to the vacuum level. A line also depends on its structure: bonds 0.02 Å shorter moved one molecule's Hf 4f by 0.22 eV.", "doubts_on_the_structure": ["It counts as whole, but has 3 Mg–C bonds stretched by over 18%, and so has gone part of the way to a reaction."], "substrate": {"about": "Its own lines are of a hole on one atom near the clean slab's middle, which is only 4 Å under its outermost atoms, moved by their initial-state shifts to the mean of that element's atoms there.", "binding_energy_eV": {"Ga 2p3/2": {"r²SCAN": 1121.82, "HSE06": 1121.84, "PBEsol": 1121.66}, "As 3d5/2": {"r²SCAN": 45.7, "HSE06": 45.74, "PBEsol": 45.76}}, "electronic_permittivity_in_the_slab's_middle_in_r²SCAN": 12.1, "change_of_the_vacuum_level_from_the_clean_face's_in_r²SCAN_eV": -0.35}, "lines": [{"line": "Mg 2p3/2", "atom": "Mg1", "which_is": "Mg in MgCp2, bonded to 7 C, and to As of the surface", "atoms_like_it_with_itself": 1, "bond_lengths_ang": {"C": "2.34 to 2.47", "surface As": [2.6]}, "height_over_the_clean_face's_outermost_heavy_atom_ang": 2.3, "binding_energy_eV": {"r²SCAN": 55.63, "HSE06": 55.64, "PBEsol": 55.36}, "shifts": [{"from": "free MgCp2's Mg bonded to 10 C", "eV": {"r²SCAN": -1.03, "HSE06": -1.02, "PBEsol": -1.14}, "initial-state_part_in_r²SCAN_eV": 0.86, "final-state_part_in_r²SCAN_eV": -1.89}], "in_r²SCAN": {"bader_charge_without_and_with_the_hole_e": [1.62, 1.83], "species'_gain_of_bader_electrons_with_the_hole": 0.42, "correction_for_the_hole's_images_already_included_eV": 2.57}}, {"line": "C 1s", "atom": "C2", "which_is": "C in MgCp2, bonded to H and 2 C, and to Ga of the surface", "atoms_like_it_with_itself": 1, "bond_lengths_ang": {"H": [1.09], "C": [1.44, 1.44], "surface Ga": [2.18]}, "height_over_the_clean_face's_outermost_heavy_atom_ang": 1.6, "binding_energy_eV": {"r²SCAN": 289.0, "HSE06": 289.0, "PBEsol": 289.06}, "shifts": [{"from": "free MgCp2's C bonded to H, 2 C and Mg", "eV": {"r²SCAN": -0.98, "HSE06": -1.01, "PBEsol": -1.02}, "initial-state_part_in_r²SCAN_eV": 0.83, "final-state_part_in_r²SCAN_eV": -1.81}], "in_r²SCAN": {"bader_charge_without_and_with_the_hole_e": [-0.23, -1.28], "species'_gain_of_bader_electrons_with_the_hole": 0.31, "correction_for_the_hole's_images_already_included_eV": 2.52}}, {"line": "C 1s", "atom": "C3", "which_is": "C in MgCp2, bonded to H, 2 C and Mg", "atoms_like_it_with_itself": 7, "bond_lengths_ang": {"H": [1.08], "C": [1.41, 1.42], "Mg": [2.35]}, "height_over_the_clean_face's_outermost_heavy_atom_ang": 2.3, "binding_energy_eV": {"r²SCAN": 289.0, "HSE06": 289.02, "PBEsol": 289.02}, "shifts": [{"from": "free MgCp2's C bonded to H, 2 C and Mg", "eV": {"r²SCAN": -0.97, "HSE06": -0.99, "PBEsol": -1.06}, "initial-state_part_in_r²SCAN_eV": 0.47, "final-state_part_in_r²SCAN_eV": -1.44}], "in_r²SCAN": {"bader_charge_without_and_with_the_hole_e": [-0.16, -1.3], "species'_gain_of_bader_electrons_with_the_hole": 0.13, "range_of_the_like_atoms'_initial-state_shifts_from_this_one_eV": [-0.02, 0.36], "correction_for_the_hole's_images_already_included_eV": 2.75}}, {"line": "C 1s", "atom": "C4", "which_is": "C in MgCp2, bonded to H and 2 C", "atoms_like_it_with_itself": 2, "bond_lengths_ang": {"H": [1.08], "C": [1.38, 1.44]}, "height_over_the_clean_face's_outermost_heavy_atom_ang": 2.0, "binding_energy_eV": {"r²SCAN": 288.8, "HSE06": 288.85, "PBEsol": 288.83}, "shifts": [{"from": "free MgCp2's C bonded to H, 2 C and Mg", "eV": {"r²SCAN": -1.17, "HSE06": -1.16, "PBEsol": -1.25}, "initial-state_part_in_r²SCAN_eV": 0.77, "final-state_part_in_r²SCAN_eV": -1.94}], "in_r²SCAN": {"bader_charge_without_and_with_the_hole_e": [-0.13, -1.22], "species'_gain_of_bader_electrons_with_the_hole": 0.25, "range_of_the_like_atoms'_initial-state_shifts_from_this_one_eV": [0.0, 0.18], "correction_for_the_hole's_images_already_included_eV": 2.55}}, {"line": "Ga 2p3/2", "atom": "Ga5", "which_is": "surface Ga bonded to 3 As, and to C of the species", "atoms_like_it_with_itself": 1, "bond_lengths_ang": {"As": [2.44, 2.46, 2.46], "species C": [2.18]}, "height_over_the_clean_face's_outermost_heavy_atom_ang": -0.3, "binding_energy_eV": {"r²SCAN": 1121.75, "HSE06": 1121.77, "PBEsol": 1121.6}, "shifts": [{"from": "the substrate's own line", "eV": {"r²SCAN": -0.07, "HSE06": -0.07, "PBEsol": -0.05}, "initial-state_part_in_r²SCAN_eV": -0.28, "final-state_part_in_r²SCAN_eV": 0.21}], "in_r²SCAN": {"bader_charge_without_and_with_the_hole_e": [0.83, 0.78], "correction_for_the_hole's_images_already_included_eV": 2.31}}, {"line": "As 3d5/2", "atom": "As6", "which_is": "surface As bonded to 3 Ga, and to Mg of the species", "atoms_like_it_with_itself": 1, "bond_lengths_ang": {"Ga": [2.41, 2.42, 2.44], "species Mg": [2.6]}, "height_over_the_clean_face's_outermost_heavy_atom_ang": -0.2, "binding_energy_eV": {"r²SCAN": 45.51, "HSE06": 45.56, "PBEsol": 45.6}, "shifts": [{"from": "the substrate's own line", "eV": {"r²SCAN": -0.18, "HSE06": -0.17, "PBEsol": -0.16}, "initial-state_part_in_r²SCAN_eV": -0.38, "final-state_part_in_r²SCAN_eV": 0.2}], "in_r²SCAN": {"bader_charge_without_and_with_the_hole_e": [-0.97, -0.93], "correction_for_the_hole's_images_already_included_eV": 2.27}}], "agreement_of_the_functionals": {"shifts_whose_sign_they_agree_on": 5, "shifts_whose_sign_they_disagree_on": 0, "other_shifts_within_0.1_eV_of_zero_in_one_or_more": 1, "their_mean_span": "0.06 eV, or 9% of the shifts' mean size"}, "clean_face's_top_atoms'_binding_energies_in_r²SCAN_eV": ["As bonded to 3 Ga, 0.0 Å deep: 45.49", "Ga bonded to 3 As, 0.7 Å deep: 1122.11"], "structure": {"about": "In Å, with z along the outward normal. The atoms with lines are numbered, and the rest of the species and the slab's nearest atoms follow.", "cell_ang": [[11.98, 0.0, 0.0], [0.0, 11.295, 0.0], [0.0, 0.0, 24.0]], "atoms": ["Mg1 0.00 0.00 0.00", "C2 -1.98 -3.06 -0.64", "C3 1.56 1.76 0.05", "C4 -0.58 -3.23 -0.33", "Ga5 -2.15 -2.00 -2.54", "As6 -0.14 -0.62 -2.52", "C 0.29 2.29 0.42", "C 1.94 0.81 1.03", "C 0.92 0.76 2.01", "C -0.10 1.67 1.63", "H -0.26 3.05 -0.11", "H 2.14 2.01 -0.83", "H 2.86 0.25 1.03", "H 0.92 0.14 2.90", "H -1.01 1.88 2.18", "C -0.25 -2.36 0.69", "C -1.44 -1.63 1.07", "C -2.49 -2.08 0.28", "H 0.71 -2.30 1.19", "H -1.54 -0.95 1.91", "H -3.52 -1.76 0.36", "H -2.59 -3.90 -0.99", "H 0.08 -3.94 -0.80", "Ga 1.92 -1.78 -2.97", "Ga -0.16 0.72 -4.53", "As -2.14 -3.54 -4.46", "As -4.12 -0.54 -2.31", "As -0.15 -6.26 -2.33", "Ga 1.86 -7.40 -2.98", "As -4.14 -6.22 -2.29", "As 3.87 -0.55 -2.29", "Ga -2.16 -7.42 -2.99"]}, "run_times": ["the ground state of a slab in VASP, in PBEsol and then r²SCAN, with its answer to a field (81 atoms): 978 s on 16 vCPUs (Intel Xeon).", "the ground state of a slab in VASP, in PBEsol and then r²SCAN and then HSE06 (81 atoms): 996 s on 16 vCPUs (AMD EPYC).", "a core hole of a slab in VASP, in PBEsol and then r²SCAN, 6 runs (81 atoms): 397 to 1,515 s each on 16 vCPUs (AMD EPYC, Intel Xeon).", "a core hole of a slab in VASP, in PBEsol and then r²SCAN and then HSE06, 6 runs (81 atoms): 741 to 1,424 s each on 16 vCPUs (AMD EPYC, Intel Xeon)."]}